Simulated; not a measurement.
{"formula": "ZrCoCuAl", "space_group": "F-43m", "property": "magnetocrystalline anisotropy and orbital moments", "method": {"name": "r²SCAN with spin–orbit coupling, in the projected form, by second variation, summed by tetrahedra", "program": "dft", "known_error": "On 20 ferromagnetic metals in our tests, given their measured structures and orders, it had the measured easy direction for 16 and the anisotropy constant within a factor of two for 10, but another order can reverse its sign. r²SCAN has no unique form for spins that can tilt. On 60 random magnets with small cells, in the DFT code but with smearing, older PAW data and coarser k-meshes, the spin–orbit part in its multicollinear form, which we trust less, differed from the projected form's by a median of 21%, and had the other sign for 6. In the projected form, second variation came within 10% of self-consistent runs for 56 of the 58 of those that had both."}, "notes": ["In the calculated order, spins are opposed in half of the Co–Co pairs at 4.36 Å and in all at 6.17 Å. The real crystal's pattern can be another.", "The anisotropy is for 0 K, and includes the dipolar energy. We haven't tested the orbital moments against measurements.", "The remaining notes are on the crystal's structure and ground state.", "r²SCAN puts the magnetic metals Cr, Fe and Co too low in energy beside many of their compounds, so one that has been made can seem unstable, most of all where that element is among its competing phases.", "r²SCAN can give a metal moments that are too large, or that the real one lacks, and can choose the wrong order."], "caution": "The crystal's structure or ground state is in some doubt; see the notes after the results.", "structure": {"cell": {"a": 6.166}, "sites": [["Zr", "4a", 0, 0, 0], ["Co", "4c", 0.25, 0.25, 0.25], ["Cu", "4d", 0.75, 0.75, 0.75], ["Al", "4b", 0.5, 0.5, 0.5]], "relaxed_in": "r²SCAN", "starting_structure": "a calculated one from the Open Quantum Materials Database"}, "values": {"anisotropy_constant_MJ_per_m3": -0.19, "anisotropy_energy_meV_per_magnetic_atom": -0.071, "easy_plane_at_right_angles_to": "[1 −1 1]", "direction_is_clear_of_the_k_point_error": true, "orbital_moments_μB": {"spins along [1 −1 1]": {"Zr": -0.004, "Co": 0.054}, "spins along [110]": {"Zr": 0.002, "Co": 0.059}}}, "ground_state": {"method": "r²SCAN", "program": "dft", "energy_above_hull_meV_per_atom": 51, "magnetic_order": "antiferromagnetic"}, "notes_on_the_results": {"notes": ["Spin–orbit coupling is added to the collinear state by second variation. In r²SCAN the spin moments within atomic spheres are Zr ±0.04, Co ±1.48 μB.", "The spins lie in the plane at right angles to [1 −1 1]. Along [1 −1 1] they cost 0.071 meV per magnetic atom more, so K = −0.194 MJ/m³, to within about 0.003 from the k-points and how they are summed. The order has less symmetry than the crystal, and this is for the domain whose spins are reversed by the shortest step along [101] and kept by that along [011].", "In meV per magnetic atom, the energy along [110] less that along [1 −1 1] is made of −0.066 from spin–orbit coupling in second variation with smearing, +0.003 from removing the smearing and −0.008 from the dipolar fields between the atoms (without a sample's shape). Half the change in each element's spin–orbit energy is Zr −0.035, Co −0.032, Cu +0.001, Al +0.000. That splits what two elements cause together equally between them, and would add up to the first part if second order were exact.", "Orbital moments are means over a site's atoms, projected on orthogonalised (Löwdin) atomic orbitals, in second variation, and positive where parallel to the atom's spin.", "The dipolar part is summed over the spin density of the run without spin–orbit coupling. It leaves out each atom's field on itself, taking an atom to be all the points that lie nearest to it.", "In its projected form, r²SCAN sees the spin density only along the direction that is being tested, so a tilt of the spins away from that direction has no exchange field.", "The finest k-mesh has 3,136 points. The directions' energies are summed on it by tetrahedra, which have no smearing but converge more slowly with the k-mesh. The density, the spin and orbital moments and the elements' shares have a Gaussian smearing of 0.1 eV. The PAW data and the cutoff, of 561 eV, are the defaults of the DFT code.", "The remaining notes are on the crystal's structure and ground state.", "In its magnetic order, a distortion strains the crystal by up to 0.4% and shifts atoms by up to 0.02 Å, which is averaged out in the structure that is given."]}, "run_times": {"this_property": ["r²SCAN single point (8 atoms, 392 k-points, spin-polarised): 25 s on 4 vCPUs (Intel Xeon).", "NumPy and SciPy, dipolar sum over the spin density: 3 s on 4 vCPUs (Intel Xeon).", "r²SCAN single point with force-theorem magnetic anisotropy, continued from the converged state, 2 runs (8 atoms, 392 k-points, spin-polarised): 76 s and 4.6 min (3,136-point k-mesh for the non-self-consistent bands) on 4 vCPUs (Intel Xeon).", "Together these used 25 vCPU-minutes."]}}